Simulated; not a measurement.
{"formula": "MgHfPtZn", "space_group": "F-43m", "property": "relaxed structure and formation energy", "method": {"name": "r²SCAN", "program": "dft", "known_error": "On alloys and other crystals with few anions or none in our tests, it missed measured formation enthalpies by 0.05 eV per atom and volumes by 1.5% on average. Its competing phases and elements may have used any of our builds. Put on one zero, their energies agreed within 0.13 meV per atom in nine of ten, but about one magnetic run in fifty ended in another state."}, "notes": ["A learned potential took the relaxation's first steps, and DFT finished it. No distortion of lower symmetry was looked for, except any that an order of spins or orbitals brings, so the crystal may be unstable against one.", "The values with spin–orbit coupling rest on a further run, with no atom moved. All the others leave it out.", "The hull is built from a list of measured and predicted phases of these elements, in the same method. Most of those were relaxed by a learned potential and then loosely by DFT, which in a few left the potential's cell as it was.", "In our tests the cohesive energies of 22 transition metals missed by 0.4 eV per atom on average, and a compound carries its elements' errors in proportion.", "The states at the Fermi level are averaged over about 0.1 eV.", "Our list of phases has no other structure of this formula, so none was compared."], "structure": {"cell": {"a": 6.463}, "sites": [["Mg", "4a", 0, 0, 0], ["Hf", "4b", 0.5, 0.5, 0.5], ["Pt", "4c", 0.25, 0.25, 0.25], ["Zn", "4d", 0.75, 0.75, 0.75]], "relaxed_in": "r²SCAN", "before_relaxation": {"source": "a calculated one from the Open Quantum Materials Database", "space_group": "F-43m", "cell": {"a": 6.497}, "sites": [["Mg", "4a", 0, 0, 0], ["Hf", "4b", 0.5, 0.5, 0.5], ["Pt", "4c", 0.25, 0.25, 0.25], ["Zn", "4d", 0.75, 0.75, 0.75]]}}, "values": {"formation_energy_eV_per_atom": -0.684, "energy_above_hull_meV_per_atom": 26, "cohesive_energy_eV_per_atom": 4.49, "band_gap_eV": 0.0, "states_at_fermi_level_per_eV_per_atom": 0.48, "unenhanced_sommerfeld_coefficient_mJ_per_K2_per_mol_of_atoms": 1.14, "density_g_per_cm3": 11.4, "volume_Å3_per_atom": 16.87, "magnetic_order": "none", "formation_energy_with_spin_orbit_eV_per_atom": -0.679, "band_gap_with_spin_orbit_eV": 0.0, "states_at_fermi_level_with_spin_orbit_per_eV_per_atom": 0.46, "dimensions_of_bonding": 3, "is_polar": false, "nearest_neighbours_Å": {"Hf–Pt": 2.8, "Mg–Pt": 2.8, "Mg–Zn": 2.8}, "neighbours": {"Mg": "4 Pt at 2.80 Å, 4 Zn at 2.80 Å and 6 Hf at 3.23 Å", "Hf": "4 Pt at 2.80 Å, 4 Zn at 2.80 Å and 6 Mg at 3.23 Å", "Pt": "4 Mg at 2.80 Å, 4 Hf at 2.80 Å and 6 Zn at 3.23 Å", "Zn": "4 Mg at 2.80 Å, 4 Hf at 2.80 Å and 6 Pt at 3.23 Å"}, "lowest_mixture_of_other_formulas": [{"formula": "HfPtZn", "space_group": "Cmcm", "share_of_atoms": 0.341, "formation_energy_eV_per_atom": -0.908, "structure_is_by_analogy": true}, {"formula": "Mg3Pt", "space_group": "P6_3cm", "share_of_atoms": 0.273, "formation_energy_eV_per_atom": -0.62, "structure_is_from": "the Materials Project"}, {"formula": "HfZn2", "space_group": "Fd-3m", "share_of_atoms": 0.204, "formation_energy_eV_per_atom": -0.288, "structure_is_from": "the Materials Project"}, {"formula": "Mg2Hf3Pt3", "space_group": "P6_3/mcm", "share_of_atoms": 0.182, "formation_energy_eV_per_atom": -0.954, "structure_is_by_analogy": true}], "energy_above_that_mixture_meV_per_atom": 26}, "notes_on_the_results": {"notes": ["The formation energy is relative to hcp Mg, hcp Hf, fcc Pt and hcp Zn.", "No lower state came from starting with parallel spins."]}, "run_times": {"relaxation_and_ground_state": ["The learned potential PET-MAD, first guess at the structure, which DFT may not use (4 atoms): 8 s on 4 vCPUs (Intel Xeon).", "r²SCAN single point, 4 runs (4 atoms): from 5 s (8×8×8 k-mesh, light settings) to 8 s (8×8×8 k-mesh, spin-polarised, light settings) on 4 vCPUs (AMD EPYC), summing to 26 s.", "r²SCAN relaxation, 2 runs (4 atoms): 8 s (8×8×8 k-mesh, 3 steps) and 21 s (15×15×15 k-mesh, 4 steps) on 4 vCPUs (AMD EPYC).", "r²SCAN single point with band energies (4 atoms, 9×9×9 k-mesh, bands at 132 k-points): 12 s on 4 vCPUs (AMD EPYC).", "r²SCAN single point with density of states (4 atoms, 13×13×13 k-mesh): 13 s on 4 vCPUs (AMD EPYC).", "r²SCAN+SOC single point with density of states (4 atoms, 13×13×13 k-mesh): 12 s on 16 vCPUs (AMD EPYC).", "Together these used 9.1 vCPU-minutes."]}}